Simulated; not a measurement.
{"formula": "NaLiHgSe2", "space_group": "C2/m", "property": "band gap", "method": {"name": "HSE06, without phonons or spin–orbit coupling, but for the values that name the coupling", "program": "dft", "known_error": "In our tests on 150 semiconductors to which it gave 1 to 4 eV, HSE06 missed the measured gap by 0.3 eV on average, and was up to about 1 eV too narrow in ionic ones."}, "notes": ["The change that spin–orbit coupling makes to the gap is from HSE06 made self-consistent with it.", "In our tests on 16 gaps under 4 eV, HSE06 with the coupling was 0.2 eV narrower than measured on average, and it can be 1 eV narrower in an ionic crystal."], "values": {"band_gap_eV": 1.47, "gap_type": "direct", "valence_top_at": "Γ", "conduction_bottom_at": "Γ", "least_direct_gap_eV": 1.47, "band_gap_with_spin_orbit_eV": 1.42, "least_direct_gap_with_spin_orbit_eV": 1.42}, "structure": {"cell": {"a": 14.008, "b": 4.203, "c": 8.316, "beta": 97.72}, "sites": [["Na", "4i", 0.2107, 0, 0.1935], ["Li", "4i", 0.1584, 0, 0.5659], ["Hg", "4i", 0.4775, 0, 0.2377], ["Se", "4i", 0.1278, 0, 0.8611], ["Se", "4i", 0.3563, 0, 0.5977]], "relaxed_in": "r²SCAN+rVV10", "starting_structure": "a calculated one from the Alexandria database"}, "ground_state": {"method": "r²SCAN+rVV10", "program": "dft", "energy_above_hull_meV_per_atom": 37, "band_gap_eV": 1.01, "band_gap_with_spin_orbit_eV": 0.98, "magnetic_order": "none"}, "run_times": {"this_property": ["HSE06 single point with band energies (10 atoms, 80 k-points, bands at 2 k-points): 41 s on 16 vCPUs (Intel Xeon).", "HSE06 single point (10 atoms, 16 k-points): 10 s on 16 vCPUs (Intel Xeon).", "HSE06+SOC single point (10 atoms, 16 k-points): 74 s on 16 vCPUs (Intel Xeon).", "Together these used 33 vCPU-minutes."]}}